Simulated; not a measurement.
{"formula": "NaAg(NO3)2", "space_group": "C2/c", "property": "electric field gradients and quadrupole couplings", "method": {"name": "r²SCAN", "program": "dft", "known_error": "In our tests on 74 crystals, 83 quadrupole couplings of various elements lay typically 10% from the measured ones, and within 25% four times in five, though small ones can be far off."}, "notes": ["The gradients are for atoms at rest. Vzz is the tensor's principal value of largest size. A coupling is the size of eQVzz/h, for the isotope's tabulated quadrupole moment Q (Stone, IAEA, INDC(NDS)-0833, 2021). A site's number counts its element's sites in the structure's order.", "The remaining notes are on the crystal's structure and ground state.", "r²SCAN puts Cu's and Ag's filled d levels too high, so such a compound's gap is typically 0.8 to 1.5 eV too narrow, and can close."], "caution": "Some of these results are doubtful; see the notes after them.", "values": {"sites": {"Na": {"Vzz_1e21_V_per_m2": 0.42, "asymmetry": 0.82, "Vzz_axis": "along b", "isotope": "23Na", "quadrupole_coupling_size_MHz": 1.06, "highest_NQR_line_MHz": 0.589}, "Ag": {"Vzz_1e21_V_per_m2": -3.51, "asymmetry": 0.86}, "N": {"Vzz_1e21_V_per_m2": -0.69, "asymmetry": 0.17, "isotope": "14N", "quadrupole_coupling_size_MHz": 0.341, "highest_NQR_line_MHz": 0.271}, "O1": {"Vzz_1e21_V_per_m2": 21.5, "asymmetry": 0.85, "isotope": "17O", "quadrupole_coupling_size_MHz": 13.3, "highest_NQR_line_MHz": 3.61}, "O2": {"Vzz_1e21_V_per_m2": 21.4, "asymmetry": 0.83, "isotope": "17O", "quadrupole_coupling_size_MHz": 13.3, "highest_NQR_line_MHz": 3.61}, "O3": {"Vzz_1e21_V_per_m2": 21.8, "asymmetry": 0.76, "isotope": "17O", "quadrupole_coupling_size_MHz": 13.5, "highest_NQR_line_MHz": 3.71}}}, "structure": {"cell": {"a": 8.449, "b": 10.009, "c": 6.179, "beta": 103.99}, "sites": [["Na", "4e", 0, 0.1359, 0.25], ["Ag", "4e", 0, 0.6148, 0.25], ["N", "8f", 0.2448, 0.1137, 0.7481], ["O", "8f", 0.1275, 0.1744, 0.6266], ["O", "8f", 0.1359, 0.3233, 0.1387], ["O", "8f", 0.2428, 0.0122, 0.2564]], "relaxed_in": "r²SCAN", "starting_structure": "a calculated one from the Alexandria database"}, "ground_state": {"method": "r²SCAN", "program": "dft", "energy_above_hull_meV_per_atom": 10, "magnetic_order": "none"}, "notes_on_the_results": {"notes": ["Where the asymmetry is near 1, Vzz's sign and axis say little."]}, "run_times": {"this_property": ["r²SCAN single point with electric field gradients (20 atoms, 160 k-points): 12 s on 16 vCPUs (Intel Xeon)."]}}